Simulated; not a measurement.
{"title": "Selective deposition: binding and first reactions of HfCl₄ [hafnium tetrachloride] on dried amorphous SiO₂, with strained, exposed Si and 1.4 free OH per nm²", "notation": "A star marks what is bound to the surface.", "series": [{"series": "Selective deposition: HfCl₄ [hafnium tetrachloride] on each surface", "what_changes": "the surface"}, {"series": "Selective deposition: each precursor on dried amorphous SiO₂, with strained, exposed Si and 1.4 free OH per nm²", "what_changes": "the precursor"}], "method": {"slab": "The slab was cut from a glass that the learned potential PET-MAD-S 1.6 quenched from the melt, and that r²SCAN+rVV10 relaxed to zero stress. Its lower part is held, and the cut bonds there are capped with H or OH. That potential chose which silanols to condense, and annealed the top, and r²SCAN+rVV10 then chose among several forms. For this record DFT relaxed all but the 34 held atoms of the slab's 95 (Si₂₉H₈O₅₈), in a periodic cell of 12.05 by 12.04 Å at 91° (1.45 nm²) that is 27.5 Å high.", "dft": "Plane-wave PAW DFT, with a cutoff of 540 eV (around which the plane waves fade out), the Γ point alone, Gaussian smearing of 0.01 eV and a dipole correction. Each gas is one molecule in a box, at the same cutoff. Structures were converged on r²SCAN+rVV10's own forces, to 0.03 eV/Å unless a doubt says otherwise, by our optimiser, in which a learned potential only chooses the next point. Each energy is then a single point with a search for lower electronic states, magnetic ones included. The values in HSE06-D3(BJ), optB88-vdW, rev-vdW-DF2 and ωB97M-V are such single points on r²SCAN+rVV10's structures, and not those methods' own minima or saddles.", "search_for_poses": "Poses of the whole molecule were proposed by the learned potential PET-MAD-S 1.6.0 and another learned potential, from 208 starts and by brief heating. DFT relaxed 7 of the lowest. The bound state is the lowest that stayed whole, of those and of the reactions' own starts, and a lower one may exist.", "search_for_reactions": "The sorts of reaction were chosen by rule, from the molecule's groups and the face's sites. Each was searched with the potential PET-MAD (PET-MAD-S 1.6, learned from r²SCAN without spin), with D3(BJ) added, from many docked starts at a few sites of each kind and from the lowest poses, by climbing from half-made bonds and by driving them. A second search with a learned potential proposed further paths. DFT followed the likeliest paths of the likeliest sorts, going by their tops and by how firmly their products are held. A product is its own path's, and a lower one may lie at another site. A saddle has a negative curvature in DFT, and was followed down on both sides. No barrier was searched for between the gas, the bound state and a path's own start. A lower path, or another reaction altogether, may exist.", "warnings": "The optimiser's points go through the program's interface for dynamics, which can warn of a trajectory's energy whenever the search jumps to an unrelated structure. A real change of electronic state at a given structure shows against its single point, and is then listed as a doubt.", "states": "All of these are r²SCAN+rVV10's, unless a key names another method. An atom's number is its place in the cell, and a bonded neighbour is any atom within about 1.3 times the sum of the covalent radii, which at a saddle can be a mere contact. Energies count from the surface before the step, with any arriving gas far away. An imaginary wavenumber is from DFT's curvature along a direction that the optimiser's model gave, so its size is a lower limit. A slab's gap and edges are those of the whole thin slab at its k-points, surface states and underside included, so they aren't the material's own. Where a molecule has no bound empty level, its LUMO is a state of its box. The dipole is the whole cell's, and is positive where its positive end is on top. Lists of vibrations hold the other atoms still, and so can give a smaller imaginary one. Positions are those of the molecule and the atoms that hold it, with the vacuum along +z."}, "known_errors": ["This method's transition states missed our check against measurements: r²SCAN+rVV10 put 18 of 19, mostly of small molecules on silicon and metals, lower against the gas than experiments do, and was off by 0.38 eV on average (76% of their mean size, or 3.7 decades in a rate at 250 °C), and rev-vdW-DF2 by 0.30 eV (59%). A second check judged r²SCAN+rVV10's mean errors by pass marks that we fixed beforehand. Its measurements are mostly of small molecules, and its desorptions mostly of weakly bound ones, near 200 K. The 55 free-energy barriers to desorption from metals were 22% off, mostly too high, which passes, but is no better than guessing one value for all (rev-vdW-DF2 was 30% off, mostly too low, and misses). Without Au and Ag r²SCAN+rVV10's error is 32%, which would miss. The 31 on bare oxides and graphite were 18% off, which passes (rev-vdW-DF2 was 29% off, and misses). The 20 prefactors of desorption were 1.5 decades off, mostly too high, which only just passes, but is no better than guessing one value for all. The 16 free-energy barriers to a first reaction on metals were 26% off, mostly too low, which misses (rev-vdW-DF2 was 26% off, mostly too low, and misses). The 14 free-energy barriers to a layer's decomposition on metals were 51% off, mostly too high, which misses, and is no better than guessing one value for all (rev-vdW-DF2 was 50% off, and misses). The worst was four times too high, in a perfect layer that left its fragments no free site, and 3 more layers gave no value. The 10 chances that a precursor reacts at a collision were 4.2 decades off, too high in 8, which misses, and is no better than guessing one value for all (rev-vdW-DF2 was 4.0 decades off, too high in 8, and misses). About half of those references are our estimates from the dose that saturates a face, whereas the calculation is for its best site. The 12 chances that H₂ or CH₄ reacts at a collision with a metal were 1.6 decades off, too high in 12, which passes (rev-vdW-DF2 was 1.0 decades off, too high in 10, and passes). The 43 full layers' densities were 27% off, which misses. On metals the outcome was right for 42 of 43 molecules that react on heating, and 18 of 27 that leave whole, which misses. Another 5 of its slowest cases hadn't ended. No rate was checked for a precursor of Mo, Ru or Hf, on a native oxide, or for any precursor on a layer.", "In r²SCAN+rVV10, 39 bound states moved by 0.02 eV on average (1% of the binding), and by 0.2 eV at most. The tops of 34 fastest reactions moved by 0.11 eV (11% of the barrier): four were lower by 0.1 to 0.5 eV, and three were higher, the worst by 0.8 and 1.2 eV. Once a slower reaction's top fell by 0.5 eV, which made it the fastest. Both searches share their potentials and their rules for sites, so they can miss the same path.", "Outside the rates, energies are electronic ones, extrapolated to no smearing, with no zero-point, thermal or entropy terms and no spin–orbit coupling. They hold for this slab and coverage, and the slab's size wasn't varied for this case.", "The face is one ideal slab, without steps, defects or impurities other than any that its description names, and it carries one such molecule in each cell.", "These are calculated steps on ideal slabs, and no forecast of whether or where a film grows, even where the methods agree. A rule that we built on such steps called 22 of 50 published cases of selective deposition rightly (44%), where always saying “no selectivity” gets 25.", "The dried SiO₂ slab isn't in its lowest form. The values here count from the slab as it was prepared, unless they say otherwise."], "doubts": ["This is one patch of 1.5 nm² of one glass, whose sites differ from each other and from other patches'. It has strained small rings, and hollows about 5 Å deep. Its two silanols are a vicinal pair, with no hydrogen bond. One top Si is strongly flattened, and may be unusually reactive."], "binding": {"value": {"quantity": "adsorption energy, which is negative where it binds. With its sign turned it's the barrier to desorption, if none lies in the way of adsorption", "eV": {"r²SCAN+rVV10": -1.23, "HSE06-D3(BJ)": -1.35, "optB88-vdW": -1.25, "rev-vdW-DF2": -1.0, "ωB97M-V": -1.3}, "agreement": "The slab's 5 methods with dispersion agree on the sign, and span 0.35 eV, or 28% of r²SCAN+rVV10's value."}, "relaxed_poses_above_the_lowest_in_r²SCAN+rVV10_eV": "0.00 (it reacted), 0.69 (it reacted), 0.69 (it reacted), 1.03, 1.13 (it reacted), 1.17, 1.58. These are the relaxations' own energies, before any search for a lower magnetic state.", "held_by": "1 bond between its Hf and the face's O and 2 hydrogen bonds between its Cl and the face's H", "shortest_distances_Å": {"its Hf to the face's O": 2.3, "its Cl to the face's H": 2.4}, "states": {"the surface alone": {"bonded_neighbours_Å": {"O91": "H92 0.96, Si72 1.62", "H92": "O91 0.96"}, "bader_charges_e": {"O91": -1.43, "H92": 0.61}, "gap_eV": {"r²SCAN+rVV10": 5.8, "HSE06-D3(BJ)": 6.91}, "band_edges_from_the_vacuum_eV": {"r²SCAN+rVV10": {"highest_filled": -8.0, "lowest_empty": -2.2}, "HSE06-D3(BJ)": {"highest_filled": -8.93, "lowest_empty": -2.02}}, "dipole_e_Å": -0.41}, "the free molecule": {"bonded_neighbours_Å": {"Hf96": "Cl100 2.30, Cl97 2.30, Cl99 2.30, Cl98 2.30"}, "bader_charges_e": {"Hf96": 2.39}, "homo_lumo_gap_eV": {"r²SCAN+rVV10": 5.88, "HSE06-D3(BJ)": 6.82}}, "the bound molecule": {"bonded_neighbours_Å": {"O91": "H92 0.97, Si72 1.68, Hf96 2.30", "H92": "O91 0.97", "Hf96": "O91 2.30, Cl97 2.31, Cl99 2.33, Cl100 2.36, Cl98 2.36"}, "bader_charges_e": {"O91": -1.45, "H92": 0.64, "Hf96": 2.47, "sum over the atoms from the gas": -0.02}, "gap_eV": {"r²SCAN+rVV10": 5.22, "HSE06-D3(BJ)": 6.33}, "dipole_e_Å": -0.58}}, "vibrations": {"method": "r²SCAN+rVV10, harmonic, with imaginary wavenumbers written as negative", "moving_atoms": "HCl4HfO", "zero_point_energy_less_the_reactants_eV": 0.04, "wavenumbers_per_cm": [3739, 1019, 679, 400, 390, 377, 370, 349, 336, 244, 144, 136, 126, 112, 95, 72, 61, 57, 42, 31, 24]}, "positions_Å": "Si72 8.33 5.64 14.73; O91 7.26 6.59 15.60; H92 7.48 7.53 15.69; Hf96 5.13 6.28 16.38; Cl97 5.98 4.92 18.04; Cl98 5.45 8.61 16.63; Cl99 4.78 5.17 14.36; Cl100 2.88 6.37 17.07"}, "reactions": [{"sort": "scission of its Hf–Cl bond", "equation": "HfCl₄ → HfCl₃* + Cl*, opening one of the face's Si–O bonds", "reacting_bonds": {"where_the_path's_search_began": "with the molecule's Hf brought to an O atom bonded to two Si, and its Cl to a Si atom bonded to four O, across the bond between those", "bonds_to_form": ["Hf96–O90", "Cl99–Si71"], "bonds_to_break": ["Hf96–Cl99", "O90–Si71"]}, "outcome": "One saddle was found on the path.", "doubts": ["Some of these results are doubtful; see the notes after them."], "values": [{"quantity": "barrier, from the bound molecule to the highest saddle", "eV": {"r²SCAN+rVV10": 0.24, "HSE06-D3(BJ)": 0.26, "optB88-vdW": 0.39, "rev-vdW-DF2": 0.4, "ωB97M-V": 0.23}, "agreement": "The slab's 5 methods with dispersion span 0.17 eV, or 71% of r²SCAN+rVV10's value."}, {"quantity": "energy of the highest saddle, from the reactants apart", "eV": {"r²SCAN+rVV10": -0.98, "HSE06-D3(BJ)": -1.09, "optB88-vdW": -0.86, "ωB97M-V": -1.07}}, {"quantity": "reaction energy with all the products on the surface, from the reactants apart", "eV": {"r²SCAN+rVV10": -2.96, "HSE06-D3(BJ)": -3.22, "optB88-vdW": -2.88, "rev-vdW-DF2": -2.61, "ωB97M-V": -2.95}, "agreement": "The slab's 5 methods with dispersion agree on the sign, and span 0.61 eV, or 21% of r²SCAN+rVV10's value."}], "notes": ["In the potential, 11 of the 22 paths that were found reached the product with no saddle."], "states": [{"state": "the path's start", "is": "a minimum", "energy_eV": -1.12, "lengths_Å": {"Hf96–O90": 1.99, "Cl99–Si71": 3.74, "Hf96–Cl99": 2.37, "O90–Si71": 3.14}, "bonded_neighbours_Å": {"Si71": "O66 1.58, O78 1.59, O65 1.61, O50 1.86", "O90": "Si69 1.59, Hf96 1.99", "Hf96": "O90 1.99, Cl97 2.35, Cl99 2.37, Cl100 2.38, Cl98 2.48", "Cl99": "Hf96 2.37"}, "bader_charges_e": {"Si71": 3.33, "O90": -1.52, "Hf96": 2.52, "Cl99": -0.66, "sum over the atoms from the gas": -0.15}, "gap_eV": {"r²SCAN+rVV10": 4.4, "HSE06-D3(BJ)": 5.22}, "dipole_e_Å": -1.69, "other_bonds_since_the_reactants": "O50–Si71 formed"}, {"state": "the saddle", "is": "a saddle", "energy_eV": -0.98, "lengths_Å": {"Hf96–O90": 1.95, "Cl99–Si71": 2.91, "Hf96–Cl99": 2.45, "O90–Si71": 3.19}, "angles_deg": {"Cl99–Hf96–O90": 111, "Si71–O90–Hf96": 89, "Hf96–Cl99–Si71": 87, "O90–Si71–Cl99": 73}, "imaginary_wavenumber_per_cm": 162, "bonded_neighbours_Å": {"Si71": "O66 1.58, O78 1.58, O65 1.61, O50 2.07", "O90": "Si69 1.60, Hf96 1.95", "Hf96": "O90 1.95, Cl97 2.34, Cl100 2.38, Cl99 2.45, Cl98 2.47", "Cl99": "Hf96 2.45"}, "bader_charges_e": {"Si71": 3.3, "O90": -1.5, "Hf96": 2.52, "Cl99": -0.68, "sum over the atoms from the gas": -0.15}, "gap_eV": {"r²SCAN+rVV10": 4.47, "HSE06-D3(BJ)": 5.3}, "dipole_e_Å": -1.53, "other_bonds_since_the_reactants": "O50–Si71 formed"}, {"state": "the path's end", "is": "a minimum", "energy_eV": -2.96, "lengths_Å": {"Hf96–O90": 1.9, "Cl99–Si71": 2.03, "Hf96–Cl99": 4.63, "O90–Si71": 3.74}, "bonded_neighbours_Å": {"Si71": "O65 1.61, O78 1.61, O66 1.63, Cl99 2.03", "O90": "Si69 1.63, Hf96 1.90", "Hf96": "O90 1.90, Cl98 2.31, Cl100 2.31, Cl97 2.32", "Cl99": "Si71 2.03"}, "bader_charges_e": {"Si71": 3.3, "O90": -1.45, "Hf96": 2.48, "Cl99": -0.79, "sum over the atoms from the gas": -0.16}, "gap_eV": {"r²SCAN+rVV10": 5.78, "HSE06-D3(BJ)": 7.02}, "dipole_e_Å": -0.41}], "vibrations_at_its_top": {"method": "r²SCAN+rVV10, harmonic, with imaginary wavenumbers written as negative", "moving_atoms": "Cl4HfO2Si", "zero_point_energy_less_the_reactants_eV": -0.0, "wavenumbers_per_cm": [931, 836, 749, 675, 542, 424, 406, 368, 332, 308, 289, 280, 194, 171, 154, 148, 130, 103, 83, 73, 53, 34, 24, -100]}, "positions_Å": {"the saddle": "O50 8.25 0.86 12.18; O65 10.62 1.99 13.30; O66 10.21 -0.60 13.54; Si69 5.94 -0.09 14.43; Si71 9.59 0.84 13.75; O78 8.52 1.56 14.67; O90 7.21 -0.86 15.02; Hf96 8.34 -1.19 16.58; Cl97 7.54 -2.75 18.13; Cl98 9.32 -3.04 15.28; Cl99 10.47 0.00 16.39; Cl100 7.44 0.67 17.76", "the path's end": "O65 10.84 2.03 13.36; O66 10.45 -0.56 13.87; Si69 6.02 -0.15 14.46; Si71 10.25 0.96 14.41; O78 8.73 1.42 14.68; O90 7.18 -1.06 15.15; Hf96 7.77 -1.81 16.79; Cl97 6.16 -3.26 17.62; Cl98 9.80 -2.87 16.48; Cl99 11.28 1.14 16.15; Cl100 8.04 -0.04 18.25"}, "notes_on_the_results": {"doubts": ["At the path's start Si71–O90 parted already. No saddle was located for that, and one may lie higher."]}}, {"sort": "exchange of its Cl with the face's O–H", "equation": "O–H* + HfCl₄ → O–HfCl₃* + HCl", "reacting_bonds": {"where_the_path's_search_began": "at an OH bonded to one Si, with that group's own hydrogen", "bonds_to_form": ["H95–Cl97", "Hf96–O94"], "bonds_to_break": ["O94–H95"], "bonds_free_to_break_or_stay": ["Hf96–Cl97"]}, "outcome": "One saddle was found on the path.", "doubts": ["Some of these results are doubtful; see the notes after them."], "values": [{"quantity": "barrier, from the bound molecule to the highest saddle", "eV": {"r²SCAN+rVV10": 0.9, "HSE06-D3(BJ)": 0.94, "optB88-vdW": 0.83, "rev-vdW-DF2": 0.79, "ωB97M-V": 1.03}, "agreement": "The slab's 5 methods with dispersion span 0.24 eV, or 27% of r²SCAN+rVV10's value."}, {"quantity": "energy of the highest saddle, from the reactants apart", "eV": {"r²SCAN+rVV10": -0.32, "HSE06-D3(BJ)": -0.42, "optB88-vdW": -0.43, "rev-vdW-DF2": -0.21, "ωB97M-V": -0.27}, "agreement": "The slab's 5 methods with dispersion agree on the sign, and span 0.22 eV, or 69% of r²SCAN+rVV10's value."}, {"quantity": "reaction energy with all the products on the surface, from the reactants apart", "eV": {"r²SCAN+rVV10": -0.81, "HSE06-D3(BJ)": -0.94, "optB88-vdW": -0.92, "rev-vdW-DF2": -0.69, "ωB97M-V": -0.85}, "agreement": "The slab's 5 methods with dispersion agree on the sign, and span 0.25 eV, or 31% of r²SCAN+rVV10's value."}, {"quantity": "reaction energy with the by-product in the gas, from the reactants apart", "eV": {"r²SCAN+rVV10": -0.32, "HSE06-D3(BJ)": -0.49, "optB88-vdW": -0.47, "rev-vdW-DF2": -0.29, "ωB97M-V": -0.41}, "agreement": "The slab's 5 methods with dispersion agree on the sign, and span 0.20 eV, or 62% of r²SCAN+rVV10's value."}, {"quantity": "desorption energy of the by-product, which includes the surface's relaxation afterwards, with no barrier searched for", "eV": {"r²SCAN+rVV10": 0.49, "HSE06-D3(BJ)": 0.44, "optB88-vdW": 0.45, "rev-vdW-DF2": 0.4, "ωB97M-V": 0.43}, "agreement": "The slab's 5 methods with dispersion agree on the sign, and span 0.09 eV, or 18% of r²SCAN+rVV10's value."}], "states": [{"state": "the saddle", "is": "a saddle", "energy_eV": -0.32, "lengths_Å": {"H95–Cl97": 1.43, "Hf96–O94": 2.04, "O94–H95": 1.39, "Hf96–Cl97": 2.77}, "angles_deg": {"O94–H95–Cl97": 147, "Hf96–Cl97–H95": 60, "H95–O94–Hf96": 86, "Cl97–Hf96–O94": 67}, "imaginary_wavenumber_per_cm": 390, "bonded_neighbours_Å": {"O94": "Si79 1.65, Hf96 2.04", "H95": "Cl97 1.43", "Hf96": "O94 2.04, Cl98 2.31, Cl99 2.32, Cl100 2.32, Cl97 2.77", "Cl97": "H95 1.43, Hf96 2.77"}, "bader_charges_e": {"O94": -1.47, "H95": 0.48, "Hf96": 2.48, "Cl97": -0.53}, "gap_eV": {"r²SCAN+rVV10": 5.27, "HSE06-D3(BJ)": 6.38}, "dipole_e_Å": -0.59}, {"state": "the path's end", "is": "a minimum", "energy_eV": -0.81, "lengths_Å": {"H95–Cl97": 1.33, "Hf96–O94": 1.91, "O94–H95": 3.56, "Hf96–Cl97": 2.88}, "bonded_neighbours_Å": {"O94": "Si79 1.62, Hf96 1.91", "H95": "Cl97 1.33", "Hf96": "O94 1.91, Cl100 2.32, Cl98 2.33, Cl99 2.36, Cl97 2.88", "Cl97": "H95 1.33, Hf96 2.88"}, "bader_charges_e": {"O94": -1.48, "H95": 0.42, "Hf96": 2.5, "Cl97": -0.42}, "gap_eV": {"r²SCAN+rVV10": 5.55, "HSE06-D3(BJ)": 6.44}, "dipole_e_Å": -0.66}, {"state": "the surface after the step", "is": "a minimum", "lengths_Å": {"Hf96–O94": 1.9}, "bonded_neighbours_Å": {"O94": "Si79 1.63, Hf96 1.90", "Hf96": "O94 1.90, Cl98 2.31, Cl100 2.31, Cl99 2.32"}, "bader_charges_e": {"O94": -1.47, "Hf96": 2.48}, "gap_eV": {"r²SCAN+rVV10": 5.59, "HSE06-D3(BJ)": 6.86}, "band_edges_from_the_vacuum_eV": {"r²SCAN+rVV10": {"highest_filled": -8.07, "lowest_empty": -2.48}, "HSE06-D3(BJ)": {"highest_filled": -9.0, "lowest_empty": -2.14}}, "dipole_e_Å": -0.48}], "notes_on_the_results": {"doubts": ["Another proposed path, which might be lower, came to nothing in DFT. It reacted in another way first."]}}, {"sort": "a reaction in which the face's O–Si bond parts", "equation": "HfCl₄ → HfCl₃* + Cl*", "reacting_bonds": {"where_the_path's_search_began": "as in a pose that reacted while it was relaxed", "bonds_to_form": ["Cl97–Si71"], "bonds_to_break": ["O65–Si71"], "pairs_that_the_search_drew_together": ["Hf96–O65"], "bonds_free_to_break_or_stay": ["Hf96–Cl97"]}, "outcome": "Two saddles were found on the path.", "doubts": ["Some of these results are doubtful; see the notes after them."], "values": [{"quantity": "barrier, from the bound molecule to the highest saddle", "eV": {"r²SCAN+rVV10": 1.01, "HSE06-D3(BJ)": 1.04, "optB88-vdW": 1.07, "rev-vdW-DF2": 1.01, "ωB97M-V": 0.99}, "agreement": "The slab's 5 methods with dispersion span 0.08 eV, or 8% of r²SCAN+rVV10's value."}, {"quantity": "energy of the highest saddle, from the reactants apart", "eV": {"r²SCAN+rVV10": -0.21, "HSE06-D3(BJ)": -0.31, "optB88-vdW": -0.18, "rev-vdW-DF2": 0.01, "ωB97M-V": -0.31}, "agreement": "The slab's 5 methods with dispersion lie on both sides of zero, and span 0.32 eV, or 152% of r²SCAN+rVV10's value."}, {"quantity": "largest rise to a saddle on the path itself, between the two states that give it in r²SCAN+rVV10", "definition": "The energy of saddle 2 less that of intermediate 1. It's the path's largest rise from a minimum to a later saddle. It isn't that of the equation as written, since other bonds have changed too (in intermediate 1, Si71–O78 parted).", "eV": {"r²SCAN+rVV10": 1.33, "HSE06-D3(BJ)": 1.33, "optB88-vdW": 1.38, "rev-vdW-DF2": 1.37, "ωB97M-V": 1.27}, "agreement": "The slab's 5 methods with dispersion span 0.11 eV, or 8% of r²SCAN+rVV10's value."}, {"quantity": "reaction energy with all the products on the surface, from the reactants apart", "eV": {"r²SCAN+rVV10": -2.37, "HSE06-D3(BJ)": -2.5, "optB88-vdW": -2.28, "rev-vdW-DF2": -1.95, "ωB97M-V": -2.48}, "agreement": "The slab's 5 methods with dispersion agree on the sign, and span 0.55 eV, or 23% of r²SCAN+rVV10's value."}], "states": [{"state": "saddle 2", "is": "a saddle", "energy_eV": -0.21, "lengths_Å": {"Cl97–Si71": 2.18, "O65–Si71": 1.91, "Hf96–O65": 2.29, "Hf96–Cl97": 2.54}, "angles_deg": {"O65–Si71–Cl97": 103, "Hf96–Cl97–Si71": 76}, "imaginary_wavenumber_per_cm": 30, "bonded_neighbours_Å": {"O65": "Si47 1.67, Si71 1.91, Hf96 2.29", "Si71": "O90 1.67, O66 1.67, O78 1.79, O65 1.91, Cl97 2.18", "Hf96": "O65 2.29, O78 2.43, Cl98 2.30, Cl99 2.32, Cl100 2.34, Cl97 2.54", "Cl97": "Si71 2.18, Hf96 2.54"}, "bader_charges_e": {"O65": -1.61, "Si71": 3.26, "Hf96": 2.47, "Cl97": -0.71, "sum over the atoms from the gas": -0.02}, "gap_eV": {"r²SCAN+rVV10": 4.46, "HSE06-D3(BJ)": 5.42}, "dipole_e_Å": -0.67, "other_bonds_since_the_reactants": "O78–Hf96 formed"}, {"state": "the path's end", "is": "a minimum", "energy_eV": -2.37, "lengths_Å": {"Cl97–Si71": 2.02, "O65–Si71": 3.57, "Hf96–O65": 1.96, "Hf96–Cl97": 4.34}, "bonded_neighbours_Å": {"O65": "Si47 1.63, Hf96 1.96", "Si71": "O66 1.63, O90 1.64, O78 1.64, Cl97 2.02", "Hf96": "O65 1.96, O94 2.35, Cl99 2.32, Cl100 2.34, Cl98 2.40", "Cl97": "Si71 2.02"}, "bader_charges_e": {"O65": -1.49, "Si71": 3.29, "Hf96": 2.54, "Cl97": -0.78, "sum over the atoms from the gas": -0.12}, "gap_eV": {"r²SCAN+rVV10": 5.03, "HSE06-D3(BJ)": 6.02}, "dipole_e_Å": -0.64, "other_bonds_since_the_reactants": "O94–Hf96 formed"}], "notes_on_the_results": {"doubts": ["By intermediate 1, Si71–O78 parted too. The energies include that."]}}], "rates": {"about": "Rates are by transition-state theory, from each named method's energies on r²SCAN+rVV10's structures, with a value for each temperature. The spread is the range of the methods' logarithms. rev-vdW-DF2 and optB88-vdW are close kin, so their agreement shows little. Gases are ideal, with their translation, rigid rotation, symmetry number and spin. Calculated vibrations are r²SCAN+rVV10's harmonic ones, of the whole molecule and of the surface's light atoms that it engages. A small imaginary one counts as real, and any under 50 cm⁻¹ is raised to that. Estimated vibrations come from a rule of ours, which turns a gas's rigid motions into soft vibrations and is fitted to calculated ones, so their prefactors are only typical ones. On 919 calculated states, most of them outside that fit, it misses the free energy's thermal part by 12% on average (about 13-fold in a rate at 280 °C), and by far more with bulky ligands, so it's shifted to match a like calculated state where there is one. Every site is taken to cover 0.2 nm², to match the calculated one, to ignore its neighbours and to trap each molecule that strikes it while it's empty. Desorption follows from that by detailed balance. “At once” marks a constant over kT/h, about 10¹³ s⁻¹, where this theory fails and no spread is given. A reaction's rate is how fast an unreacted site is converted for good, if that were its only reaction. A product can fall back until its by-product leaves, or until a further step uses it up, which is assumed to take a second. Only the time that a site spends unreacted is counted, unless a reaction's note says otherwise, so a rate can exceed that step's. The rate includes the wait for a molecule, so it can't exceed the collisions, and methods that all reach that limit may still differ on the barrier. Tunnelling, other conformers and a weakly bound molecule's free gliding are left out, so the spread isn't the whole error. These are single steps on an ideal face, and not rates of growth.", "celsius": [150, 250, 350, 450], "gas_pressure_Pa": 10, "log10_collisions_with_a_site_per_second": [4.2, 4.1, 4.1, 4.0], "the_whole_molecule": {"vibrations": "calculated", "entropy_of_adsorption_J_per_mol_K_at_250_C_and_1_bar": -177, "desorption": {"log10_prefactor_per_second_at_250_C": 17.1, "arrhenius_activation_energy_eV_at_250_C": {"r²SCAN+rVV10": 1.11, "rev-vdW-DF2": 0.89, "optB88-vdW": 1.14, "HSE06-D3(BJ)": 1.24, "ωB97M-V": 1.19}, "log10_rate_constant_per_second": {"r²SCAN+rVV10": [3.9, 6.4, 8.1, 9.3], "rev-vdW-DF2": [6.5, 8.6, 9.9, 10.9], "optB88-vdW": [3.5, 6.2, 7.9, 9.1], "HSE06-D3(BJ)": [2.3, 5.2, 7.1, 8.4], "ωB97M-V": [2.9, 5.7, 7.5, 8.8], "spread": [4.2, 3.4, 2.8, 2.5]}}, "log10_share_of_sites_taken_if_it_did_not_react": {"r²SCAN+rVV10": [-0.2, -2.3, -4.0, -5.3], "rev-vdW-DF2": [-2.4, -4.5, -5.9, -6.9], "optB88-vdW": [-0.1, -2.0, -3.8, -5.1], "HSE06-D3(BJ)": [0.0, -1.1, -3.0, -4.4], "ωB97M-V": [0.0, -1.6, -3.4, -4.7], "spread": [2.4, 3.4, 2.9, 2.5]}}, "reactions": [{"equation": "HfCl₄ → HfCl₃* + Cl*, opening one of the face's Si–O bonds", "vibrations": "calculated", "over_its_transition_state_from_the_bound_molecule": {"log10_prefactor_per_second_at_250_C": 12.9, "arrhenius_activation_energy_eV_at_250_C": {"r²SCAN+rVV10": 0.23, "rev-vdW-DF2": 0.39, "optB88-vdW": 0.38, "HSE06-D3(BJ)": 0.25, "ωB97M-V": 0.22}, "log10_rate_constant_per_second": {"r²SCAN+rVV10": [10.1, 10.6, 11.0, 11.2], "rev-vdW-DF2": [8.2, 9.1, 9.7, 10.1], "optB88-vdW": [8.3, 9.2, 9.8, 10.2], "HSE06-D3(BJ)": [9.9, 10.4, 10.8, 11.1], "ωB97M-V": [10.2, 10.7, 11.1, 11.3], "spread": [2.0, 1.6, 1.4, 1.2]}}, "log10_reverse_rate_constant_per_second": {"r²SCAN+rVV10": [-11.1, -6.6, -3.6, -1.4], "rev-vdW-DF2": [-11.5, -7.0, -3.9, -1.6], "optB88-vdW": [-11.6, -7.0, -3.9, -1.7], "HSE06-D3(BJ)": [-12.8, -8.0, -4.8, -2.4], "ωB97M-V": [-9.9, -5.7, -2.8]}, "log10_chance_that_a_colliding_molecule_reacts_before_it_leaves": {"r²SCAN+rVV10": [0.0, 0.0, 0.0, 0.0], "rev-vdW-DF2": [0.0, -0.4, -0.8], "optB88-vdW": [0.0, 0.0, 0.0, 0.0], "HSE06-D3(BJ)": [0.0, 0.0, 0.0, 0.0], "ωB97M-V": [0.0, 0.0, 0.0, 0.0]}, "log10_rate_per_site_per_second_if_it_were_the_only_reaction": {"r²SCAN+rVV10": [4.2, 4.1, 4.1, 4.0], "rev-vdW-DF2": [4.1, 4.0, 3.6, 3.2], "optB88-vdW": [4.2, 4.1, 4.1, 4.0], "HSE06-D3(BJ)": [4.2, 4.1, 4.1, 4.0], "ωB97M-V": [4.2, 4.1, 4.1, 4.0], "spread": [0.5, 0.8]}}, {"equation": "O–H* + HfCl₄ → O–HfCl₃* + HCl", "vibrations": "calculated and estimated", "over_its_transition_state_from_the_bound_molecule": {"log10_prefactor_per_second_at_250_C": 12.9, "log10_rate_constant_per_second": {"r²SCAN+rVV10": [4.8, 6.1, 7.0], "rev-vdW-DF2": [4.2, 5.9, 7.0, 7.8], "optB88-vdW": [3.8, 5.5, 6.7, 7.6], "HSE06-D3(BJ)": [2.4, 4.4, 5.8, 6.8], "ωB97M-V": [1.3, 3.5, 5.0, 6.1]}}, "log10_rate_per_site_per_second_if_it_were_the_only_reaction": {"r²SCAN+rVV10": [2.7, 2.5, 2.0, 1.7], "rev-vdW-DF2": [1.8, 1.4, 1.1, 1.0], "optB88-vdW": [3.6, 3.4, 2.8, 2.4], "HSE06-D3(BJ)": [2.4, 3.3, 2.8, 2.4], "ωB97M-V": [1.3, 2.0, 1.6, 1.4], "spread": [2.3, 2.0, 1.7, 1.4]}}, {"equation": "HfCl₄ → HfCl₃* + Cl*", "note": "Its path passes through a minimum at -1.54 eV in r²SCAN+rVV10, and its rate includes the wait there, with another state's vibrations standing in for that minimum's.", "vibrations": "calculated and estimated", "over_its_transition_state_from_the_bound_molecule": {"log10_prefactor_per_second_at_250_C": 12.9, "log10_rate_constant_per_second": {"r²SCAN+rVV10": [0.9, 3.2, 4.7, 5.9], "rev-vdW-DF2": [0.9, 3.2, 4.7, 5.9], "optB88-vdW": [0.2, 2.6, 4.3, 5.5], "HSE06-D3(BJ)": [4.5, 5.7], "ωB97M-V": [1.2, 3.4, 4.9, 6.0]}}, "log10_rate_per_site_per_second_if_it_were_the_only_reaction": {"rev-vdW-DF2": [-3.4, -1.3, -1.1, -1.0], "optB88-vdW": [-3.4, -0.4, 0.4, 0.4], "HSE06-D3(BJ)": [1.4, 1.3], "ωB97M-V": [-2.1, 1.5, 1.3]}}]}, "run_times": ["placing of the adsorbate's starts, by geometry alone: 2 s on 4 vCPUs (AMD EPYC).", "relaxations with a learned potential, and not DFT, 2 runs (100 atoms): 2 to 30 s each on one shared H100.", "anneals by molecular dynamics, and relaxations with a learned potential, and not DFT, 4 runs (98 to 100 atoms): 19 to 48 s each on one shared H100.", "search for poses with the learned potential PET-MAD-S 1.6.0 and D3 (100 atoms): 1,207 s on 16 vCPUs (Intel Xeon).", "r²SCAN+rVV10 relaxation, with the learned potential PET-MAD choosing the steps, 14 runs (95 to 100 atoms): 39 to 136 s each on 16 vCPUs (AMD EPYC, Intel Xeon).", "r²SCAN+rVV10 single point, with a search for lower electronic states, 20 runs (95 to 100 atoms): 50 to 421 s each on 16 vCPUs (AMD EPYC, Intel Xeon).", "r²SCAN+rVV10 relaxation of a molecule in the DFT code, with the learned potential PET-MAD choosing the steps, 2 runs (2 to 5 atoms): 19 to 23 s each on 8 vCPUs (AMD EPYC, Intel Xeon).", "r²SCAN+rVV10 single point of a molecule in the DFT code, with a search for lower electronic states, 2 runs (2 to 5 atoms): 33 to 35 s each on 8 vCPUs (AMD EPYC, Intel Xeon).", "search for the step's paths with the learned potential PET-MAD and D3(BJ), 2 runs (100 atoms): 1,918 to 3,103 s each on 16 vCPUs (AMD EPYC, Intel Xeon).", "first guesses at the step's saddles with the learned potential PET-MAD and D3(BJ), 2 runs (100 atoms): 329 to 332 s each on 16 vCPUs (AMD EPYC, Intel Xeon).", "searches for saddles and their ends with a learned potential, and not DFT, 6 runs (100 atoms): 23 to 240 s each on one shared H100.", "turning groups about their bonds, with no energies, 2 runs: 2 to 3 s each on 4 vCPUs (AMD EPYC).", "checks of the proposed structures with the learned potential PET-MAD and D3(BJ), 2 runs (100 atoms): 140 to 320 s each on 8 vCPUs (AMD EPYC, Intel Xeon).", "r²SCAN+rVV10 search for saddles and their ends in the DFT code, with the learned potential PET-MAD choosing the steps, 3 runs (100 atoms): 1,605 to 2,207 s each on 32 vCPUs (AMD EPYC, Intel Xeon).", "rev-vdW-DF2 single point of a molecule in the DFT code, with a search for lower electronic states, 2 runs (2 to 5 atoms): 22 to 25 s each on 8 vCPUs (AMD EPYC, Intel Xeon).", "optB88-vdW single point of a molecule in the DFT code, with a search for lower electronic states, 2 runs (2 to 5 atoms): 25 to 27 s each on 8 vCPUs (AMD EPYC, Intel Xeon).", "HSE06-D3(BJ) single point of a molecule in the DFT code, with a search for lower electronic states, 2 runs (2 to 5 atoms): 29 to 31 s each on 8 vCPUs (AMD EPYC, Intel Xeon).", "ωB97M-V single point of a molecule in the DFT code, with a search for lower electronic states, 2 runs (2 to 5 atoms): 54 to 80 s each on 8 vCPUs (AMD EPYC, Intel Xeon).", "rev-vdW-DF2 single point, with a search for lower electronic states, 2 runs (95 to 100 atoms): 39 to 46 s each on 16 vCPUs (AMD EPYC).", "optB88-vdW single point, with a search for lower electronic states, 2 runs (95 to 100 atoms): 34 to 43 s each on 16 vCPUs (AMD EPYC, Intel Xeon).", "HSE06-D3(BJ) single point, with a search for lower electronic states, 2 runs (95 to 100 atoms): 210 to 733 s each on 16 vCPUs (AMD EPYC, Intel Xeon).", "ωB97M-V single point, with a search for lower electronic states, 2 runs (95 to 100 atoms): 487 to 1,075 s each on 16 vCPUs (AMD EPYC, Intel Xeon).", "rev-vdW-DF2 single points on 3 structures in the DFT code, with a search for lower electronic states (100 atoms): 319 s on 16 vCPUs (Intel Xeon).", "optB88-vdW single points on 3 structures in the DFT code, with a search for lower electronic states (100 atoms): 128 s on 16 vCPUs (AMD EPYC).", "HSE06-D3(BJ) single points on 3 structures in the DFT code, with a search for lower electronic states (100 atoms): 670 s on 16 vCPUs (Intel Xeon).", "ωB97M-V single points on 3 structures in the DFT code, with a search for lower electronic states (100 atoms): 1,950 s on 16 vCPUs (AMD EPYC).", "rev-vdW-DF2 single points on 4 structures in the DFT code, with a search for lower electronic states (100 atoms): 130 s on 16 vCPUs (AMD EPYC).", "optB88-vdW single points on 4 structures in the DFT code, with a search for lower electronic states (100 atoms): 188 s on 16 vCPUs (AMD EPYC).", "HSE06-D3(BJ) single points on 4 structures in the DFT code, with a search for lower electronic states (100 atoms): 1,634 s on 16 vCPUs (Intel Xeon).", "ωB97M-V single points on 4 structures in the DFT code, with a search for lower electronic states (100 atoms): 4,237 s on 16 vCPUs (AMD EPYC).", "rev-vdW-DF2 single points on 5 structures in the DFT code, with a search for lower electronic states (100 atoms): 213 s on 16 vCPUs (AMD EPYC).", "optB88-vdW single points on 5 structures in the DFT code, with a search for lower electronic states (100 atoms): 171 s on 16 vCPUs (AMD EPYC).", "HSE06-D3(BJ) single points on 5 structures in the DFT code, with a search for lower electronic states (100 atoms): 1,987 s on 16 vCPUs (Intel Xeon).", "ωB97M-V single points on 5 structures in the DFT code, with a search for lower electronic states (100 atoms): 3,154 s on 16 vCPUs (AMD EPYC).", "r²SCAN+rVV10 force constants by finite differences in the DFT code, 6 runs (95 to 100 atoms): 135 to 1,490 s each on 16 vCPUs (AMD EPYC, Intel Xeon).", "r²SCAN+rVV10 force constants by finite differences in the DFT code (5 atoms): 127 s on 8 vCPUs (AMD EPYC)."]}